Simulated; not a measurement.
{"film": "HfN", "face": "HfN(100)", "precursor": "Hf(CH3)2Cp2", "co_reactants": ["(CH3)2NNH2"], "abbreviations": {"CpH": "cyclopentadiene, C5H6", "Cp": "cyclopentadienyl, C5H5"}, "about": "A calculated cycle of thermal atomic layer deposition (ALD), in growth on one face of the film itself, so it says nothing of nucleation on another material. Its values are calculated, and use a measurement only where they say so. The precursor and the process may never have been tried, and volatility wasn't calculated. * marks an adsorbed species, (g) a gas and (s) a solid. Formulas show which atoms are joined, and no multiple bonds.", "caveat": "In rev-vdW-DF2's tests of this slab with Cl, CO and an adatom, a finer k-mesh than the energies' moved an energy of adsorption by up to 0.02 eV (1.1%), a wider cell (where the site was the same) by 0.01 eV (0.6%), and more held layers by 0.07 eV (3.0%), where the percentages are of those energies' mean size. Its low work function can bring the program's warning of density in the vacuum, but 7.5 Å more vacuum moved the energies of NH₃, NH₂ and Br by at most 0.001 eV (0.1% of their binding). Vibrations are taken on a rigid slab, so by the reduced mass the stretch of a bond to one of its N, other than H's, can be a quarter or more too low.", "series": ["Thermal ALD on HfN(100) with (CH3)2NNH2, in which the metal's precursor changes", "Thermal ALD on HfN(100) from Hf(CH3)2Cp2, in which the co-reactant changes", "Thermal ALD from Hf(CH3)2Cp2 and (CH3)2NNH2, in which the film or its face changes"], "conditions": "Hf(CH3)2Cp2 at 10 Pa for 2 s, then (CH3)2NNH2 at 100 Pa for 10 s, each followed by 5 s in vacuum.", "method": {"slab": "The slab was cut from the crystal at rev-vdW-DF2's lattice (a = 4.529 Å), and is 6.9 Å thick, with its lowest 50% of atoms held and Hf and N outermost. In rev-vdW-DF2 it had the lowest surface energy of 6 endings with the film's own formula, of 6 low-index faces that aren't polar, each in its smallest cell.", "dft": "Plane-wave PAW DFT in our DFT code. Each adsorbed fragment and each step was calculated alone on a slab about 11 to 14 Å wide. Learned potentials proposed poses and paths, and rev-vdW-DF2 gave the structures and the adsorbates' harmonic vibrations. r²SCAN+rVV10, optB88-vdW and RPBE are single points on those. optB88-vdW is close kin to rev-vdW-DF2, so their agreement shows little. RPBE has no dispersion, and can leave a molecule unbound on those structures, which acts as a false barrier to its landing, so its kinetics means little for bulky precursors.", "network": "The steps were listed by rule: the loss of each ligand, the scissions of small fragments, chosen transfers of H and of ligands, and the ways to volatile products. A step outside that list may be faster. A metal complex or silane that any of our cycles doses is taken only in the pose in which it lands, even where a step makes it on the face. Some have a form that is lower by 0.2 to about 2 eV, so such a step can be far too slow. A larger ligand breaks down only by the one or two routes that a rough search with the learned potential PET-MAD found easiest, and takes H in one order. That choice matters: for one Ru precursor, adding other cycles' carbon fragments cut the growth 7 to 600 times, and the precursor's own deposition thousands of times. On a nitride the metal can also take one NH3, or a fragment of it, which may have fewer H as ligands leave. It keeps that while its other ligands leave in one assumed order. The metal and its N then join a nitride as at a kink, bare or with one adsorbed O, or in the further run with one halogen, and nitrides can grow in every run. No N bridges two adsorbed metal atoms, and the slab's own N can be bonded to, but leaves only by way of the solid. An amine or a hydrazine gives the metal N only by breaking on the face. For crowding, species with only N, H and the metal count as a co-reactant's, whichever reactant brought their N.", "rates": "Harmonic transition-state theory, on the adsorbates' own modes less a saddle's lowest, with those under 50 cm⁻¹ raised to that, and ideal gases with their full entropy. There's no tunnelling, and equivalent paths count once. Diffusion and a molecule's landing in its adsorbed state are assumed to have no barrier. An atom joins or leaves a solid, with no barrier, as a bare adatom. On a flat face a lone one usually lies well above the solid, so the last ligand may leave more easily at a real step or island. A metal atom can also do so with one of the face's O, as at a kink, and in a further run with one halogen. Either can give etching, which may or may not be real. Where DFT's layers of a compound film's own elements, or of Al or Zn, gather into islands, atoms also pass straight between those and the solids, which can speed etching as well as growth, though a step's values are a lone adatom's. Other atoms first have to leave theirs.", "simulation": "Our own mean-field rate equations, with 15 sites a nm² and nothing fitted to measurements, ran from the clean face for up to 100 cycles. Residues can go on building up for thousands, so even a growth that isn't marked as still changing may later fall, or stop. By-products never return, one with a metal, Si or B but no C or H leaves no faster than its vapour pressure in that functional allows (where it isn't also a reactant, and the calculated solids and 100 Pa of O2 can make it up; RPBE's is often many powers of ten above the others', and can give false etching), and the face keeps its structure. In a cycle, residues stay on top and block the face, and a solid that their chemical potentials favour is only noted. The precursor was also run by itself, on the steps that all its cycles on this face share, and once more with its metal's carbides, nitrides, oxides and phosphides free to grow and one atomic layer of the film within reach. Any carbon of its own can also become graphite, with no barrier, in a third such run, and in no other. In those three its own O, and its N except on a nitride, are crowded as its other fragments are. No other solid has a surface of its own, so the model can miss the growth of an oxide that ends a real window. The cycles ended sooner only where they repeated exactly, or were very slow to integrate. Any others are marked as still changing if their deposit varied by over 5% plus 0.005 atoms a nm² in the last 30, unless they swing. A swing's mean can depend on the time steps. The metal and each calculated compound of the film's two elements can grow, with no barrier to nucleation or to mixing, though a bare metal atom reaches a compound only through its pure solid, and one atomic layer of the earlier film can react in each cycle, or in the whole of a reactant's run by itself. Many windows rest on that depth. Bare foreign adatoms that are under 1e-20 a site name no solid, unless the face also holds islands of them, or bare carbon chains.", "crowding": "A fragment's binding weakens as in DFT's layers of it, or of one with the same two or more atoms other than H, and steeply beyond the densest, which a small cell can make too sharp for a large ligand. Any other, and NH3, is raised by the layer's spreading pressure times its van der Waals footprint, and if it's volatile by at most its binding. Any attraction in DFT's layers is left out, unless single atoms gather into islands. A gas with a calculated vapour pressure counts as volatile above 1e-4 Pa, a sharp switch that can itself start or stop the growth. Only this cycle's own layers lend their curves, so another cycle on this face may crowd the same fragment differently. A molecule that may lie on top of the layer takes almost no room, so one that evaporates slowly can pile up past a layer. A metal complex's saddle is raised as its reactants are, and any other by the mean of its two sides. There are no hydrogen bonds between unlike species, so NH3 and H2O are hindered too much. In 5678 of our rev-vdW-DF2 calculations of a fragment or a saddle in a layer of another, made after this rule was chosen, the mean rise was 0.52 eV, and 0.80 eV by this rule, whose mean error was 0.50 eV (77% of the rises' mean size). 40% of those layers were of O, CO, Cl or F, and 75% on pure metals. A full layer can jam, since a step's products need their whole size in it, which can give a false lack of growth. Growth can be very sensitive to those sizes: making one residue 7% smaller cut one cycle's a hundredfold, and giving fragments that differ only in H their own sizes, in place of one, moved some onsets by over 200 K, in several functionals alike. The model also assumes that H crowds only H, that bare metal atoms crowd only each other, that a co-reactant's own O, N, halogen, Si, B, Al or Zn species crowd only each other (but for O beside a halide or oxide precursor), and that all the rest crowd each other. In DFT's layers those groups do crowd each other. The assumption stands in for a real layer's defects and for reactions on top of it, so the groups' amounts can add up to more than a real face holds. One further run has a single group. Where a layer was calculated in two cells, and its lone fragment binds more strongly in the wider one than in the narrower, that gain is left out, as is any smaller repulsion."}, "checks_against_measurements": ["This model missed our pass mark against published processes (70% of each outcome right, and temperatures within 50 K, better than guessing their median and 75% in order). So did an earlier version, whose cases guided its changes. It ran at its own doses, on flat faces, and is fitted to no case, but wasn't built blind to any. Growth counted, self-limited or not, at any temperature that the paper tried, unless one foreign solid stayed favoured. The figures are rev-vdW-DF2's. Its new cases are too few for a pass. Of 6 processes that grew the metal, it grew it in 3, but all of those are just old cases with one more dose. In 6 that grew an oxide or a nitride, it grew no metal, but nothing else either. For 7 precursors, its temperatures of decomposition were a mean 219 K from the published ones (42% of the absolute temperature; +162 K with its sign), or 120 K (23%; +40 K) if their carbon can become graphite, against 85 K for guessing their median. Many of the published ones are only upper bounds, and one is disputed. On the old cases, which are no test of the changes, it grew the metal in 19 of the 24 that did (RPBE in 4, and rev-vdW-DF2 in 2 if every adsorbate crowds every other), and wrongly in 3 of the 11 that didn't. It was off by 78 K (16%; +58 K) in 18 lowest reported temperatures of growth, against 47 K for guessing, and by 267 K (50%; +255 K) in 8 of decomposition, or 126 K (24%; +37 K) with graphite, against 86 K. Temperatures outside 50 to 650 °C count as those ends, and without graphite 9 of the 15 precursors didn't decompose below 650 °C. Most of the processes that grew the metal burn the ligands of Ru, Rh or Ir, and none confirms the model's growth from a chloride, or of a silicide or an aluminide.", "The model also missed our pass mark on published processes for Co, Cu, Ni, Pt, W and four nitrides, with no silicide or aluminide among them. They were listed beforehand, but the model was then changed after runs on closely related cycles, and a few weren't calculated. In rev-vdW-DF2 it grew the metal in 13 of 15 that did (7 if every adsorbate crowds every other, and 4 in RPBE), though two of those were only a Cu precursor's own decomposition. The count stayed at 13 until more of nitrogen's steps were added, which made it 14, but that came after these results had been seen, so the gain is no test. It grew the metal in just 2 of 12 more that had been set aside as poorer tests. It grew a conducting nitride in 2 of 10 that did, and only from 450 °C. Of 28 that gave an oxide, another nitride or nothing, it wrongly grew the conductor in 11 (4 with that crowding), and nothing in 14. With O₂ or O₃ as the only co-reactant, all 12 processes of Co, Cu, Ni and W really gave oxides, but it gave the metal in 7. It was off by a mean 122 K (23% of the absolute temperature; +89 K with its sign) in 11 lowest reported temperatures of growth, most of all on the nitrides, against 79 K for guessing their median. In 11 temperatures of decomposition, many only bounds and none on Cu or Ni, it was off by 264 K (51%; +264 K), or 135 K (26%; +84 K) with graphite, against 66 K. Those figures count as 650 °C the 2 that didn't grow below that, and the 7 that didn't decompose (1 with graphite).", "Against the tabulated enthalpies of 26 whole reactions of 12 precursors (halides, carbonyls and RuO₄), for each molecule of precursor, the mean absolute error was 1.57 eV (47% of the mean size) in rev-vdW-DF2, 1.59 (47%) in r²SCAN+rVV10, 1.94 (57%) in optB88-vdW and 1.76 (52%) in RPBE. Every one was too far uphill in every method, so the methods' spread doesn't show this error. VASP repeated three of them in all but RPBE, and was a further 0.05 to 0.36 eV uphill (2% to 13% of the error). In rev-vdW-DF2, 93 differences between them of over 0.3 eV (5.1 on average) were 15% off, and 95% had the right sign. So rev-vdW-DF2 missed our pass mark (0.5 eV and 15%). For 3 that burn two precursors' ligands, the mean absolute error was 5.53 eV (8.9% of the mean size) in rev-vdW-DF2, 4.46 (7.1%) in r²SCAN+rVV10, 5.67 (9.1%) in optB88-vdW and 4.88 (7.8%) in RPBE. So rev-vdW-DF2 missed our pass mark (the same).", "Against 15 barriers of small molecules on Ru, Rh, Ir and NiAl, derived from measurements (three are those of functionals that match molecular beams, one of them RPBE), the mean absolute error was 0.41 eV (46% of the mean size) in rev-vdW-DF2, 0.50 (55%) in r²SCAN+rVV10, 0.35 (39%) in optB88-vdW and 0.16 (18%) in RPBE. On average rev-vdW-DF2 put the 7 from the gas 0.56 eV (77%) too low, the 5 splittings on the surface 0.29 eV (31%) too low and the 3 recombinations 0.28 eV (22%) too high. In rev-vdW-DF2, 29 differences between them of over 0.2 eV (0.87 on average) were 58% off, and 86% had the right sign. So rev-vdW-DF2 missed our pass mark (0.2 eV and 25%, with differences under 50% off and 85% right in sign). RPBE met it. Trends between faces are barely tested. No measured case had a halogen, a precursor or a large ligand, or was on Mo or a silicide.", "Against 9 binding energies of H, O and small molecules on Ru, Rh and Ir, derived from measurements, the mean absolute error was 0.33 eV (29% of the mean size) in rev-vdW-DF2, 0.49 (43%) in r²SCAN+rVV10, 0.33 (29%) in optB88-vdW and 0.29 (25%) in RPBE. In rev-vdW-DF2, all of them were too strong. RPBE's error is mostly that of NH₃ and two alkanes, which it binds too weakly or not at all. In rev-vdW-DF2, 7 differences between them of over 0.2 eV (0.61 on average) were 25% off, and 100% had the right sign. So rev-vdW-DF2 missed our pass mark (0.2 eV and 25%, with differences under 50% off and 85% right in sign). Trends between faces are barely tested. No measured case had a halogen, a precursor or a large ligand, or was on Mo or a compound."], "this_network": {"fragments": 91, "steps": {"with a saddle": 158, "with no saddle on their lowest proposed path": 2, "with an estimated top": 8}, "layers": 14}, "how_steps_are_given": "Each functional's list is the reaction energy and the barrier (electronic, in eV), and log10 of the rate constant per second at 200, 300 and 400 °C. All are for the bare face, and count from reactants that lie apart, so crowding changes them. A rate is the constant times each reactant's coverage, and a landing's is for one site at its dose's pressure. The bonds and the prefactor are rev-vdW-DF2's, and the prefactor goes with the electronic barrier at 300 °C. The lists of fastest steps rank only scissions, chosen transfers and desorption, and not additions or most other reverse steps, which may be faster.", "cycle": {"simulation": "rev-vdW-DF2's at 400 °C", "outcome": "no growth of HfN", "route": "A closed route for one unit of film, which doesn't run at any useful rate. It's pieced together from the commonest steps in any of that simulation's cycles, with a preference for taking up a co-reactant and for ordinary by-products.", "net": {"reaction": "Hf(CH3)2Cp2(g) + 9/2 (CH3)2NNH2(g) → HfN(s) + 2 CpH(g) + 3/2 HN(CH3)2(g) + C2H4(g) + 3 HCN(g) + 3 CH4(g) + 7/2 NH3(g)", "electronic energy, and free energy at 200, 300 and 400 °C with each gas at 1 bar, in eV": {"rev-vdW-DF2": [-2.24, -9.05, -10.32, -11.58], "r²SCAN+rVV10": [-1.96, -8.77, -10.05, -11.31], "optB88-vdW": [-2.56, -9.37, -10.64, -11.9], "RPBE": [-4.08, -10.89, -12.16, -13.42]}, "agreement": "The functionals agree on the sign at 300 °C, where they differ by up to 2.11 eV, or 20% of its mean size."}, "doses": [{"dose": "Hf(CH3)2Cp2", "sum": "Hf(CH3)2Cp2(g) + 3 CN* → Hf(cyclo[CCHCHCHCH])(Cp)* + C2H4(g) + 3 HCN(g)", "steps": [{"step": "Hf(CH3)2Cp2(g) → Hf(CH3)2Cp2*", "rev-vdW-DF2": [-1.07, 0.0, 3.6, 3.6, 3.6], "r²SCAN+rVV10": [-1.33, 0.0, 3.6, 3.6, 3.6], "optB88-vdW": [-1.24, 0.0, 3.6, 3.6, 3.6], "RPBE": [0.2, 0.2, -3.5, -2.9, -2.5]}, {"step": "Hf(CH3)2Cp2* → Hf(CH3)Cp2* + CH3*", "rev-vdW-DF2": [0.74, 4.5, 5.8, 6.7], "r²SCAN+rVV10": [-1.09, 0.6, 6.0, 7.0, 7.7], "optB88-vdW": [-0.81, 0.66, 5.3, 6.4, 7.2], "RPBE": [0.09, 1.13, 0.3, 2.3, 3.7], "bonds_at_the_saddle": "Hf–C 3.04 Å", "log10_prefactor": 12.3}, {"step": "Hf(CH3)Cp2* → HfCp2* + CH3*", "rev-vdW-DF2": [8.1, 8.9, 9.5], "r²SCAN+rVV10": [-0.29, 0.42, 8.8, 9.5, 10.0], "optB88-vdW": [-0.24, 0.42, 8.8, 9.5, 10.0], "RPBE": [-0.53, 0.38, 9.2, 9.9, 10.3], "bonds_at_the_saddle": "Hf–C 3.78 Å", "log10_prefactor": 13.2}, {"step": "HfCp2* → Hf(cyclo[CCHCHCHCH])(Cp)* + H*", "rev-vdW-DF2": [-0.55, 0.9, 5.0, 6.4, 7.4], "r²SCAN+rVV10": [-0.85, 6.2, 7.4, 8.2], "optB88-vdW": [-0.75, 0.85, 5.6, 6.9, 7.8], "RPBE": [-0.68, 1.01, 3.8, 5.4, 6.5], "bonds_at_the_saddle": "C–H 1.60 Å", "log10_prefactor": 14.3}, {"step": "CH3* → CH2* + H*", "times": "2", "rev-vdW-DF2": [0.74, 1.55, -3.0, -0.3, 1.5], "r²SCAN+rVV10": [0.5, 1.54, -2.9, -0.3, 1.6], "optB88-vdW": [0.63, 1.49, -2.4, 0.1, 1.9], "RPBE": [0.82, 1.69, -4.5, -1.6, 0.5], "bonds_at_the_saddle": "C–H 1.92 Å", "log10_prefactor": 13.3}, {"step": "CN* + H* → HCN*", "times": "3", "rev-vdW-DF2": [0.39, 1.24, -0.4, 1.8, 3.4], "r²SCAN+rVV10": [0.53, 1.37, -1.8, 0.7, 2.4], "optB88-vdW": [0.48, 1.35, -1.6, 0.8, 2.6], "RPBE": [0.52, 1.38, -1.9, 0.6, 2.4], "bonds_at_the_saddle": "C–H 1.39 Å", "log10_prefactor": 12.7}, {"step": "HCN* → HCN(g)", "times": "3", "rev-vdW-DF2": [1.82, 1.82, -2.2, 1.1, 3.4], "r²SCAN+rVV10": [2.22, 2.22, -6.5, -2.4, 0.4], "optB88-vdW": [1.94, 1.94, -3.4, 0.0, 2.5], "RPBE": [1.29, 1.29, 3.5, 5.7, 7.3], "log10_prefactor": 17.1}, {"step": "2 CH2* → C2H4*", "rev-vdW-DF2": [0.81, 4.5, 6.1, 7.1], "r²SCAN+rVV10": [-0.55, 1.11, 1.4, 3.5, 4.9], "optB88-vdW": [-0.7, 0.87, 3.9, 5.6, 6.7], "RPBE": [-0.85, 0.92, 3.4, 5.1, 6.3], "bonds_at_the_saddle": "C–C 2.32 Å", "log10_prefactor": 13.2}, {"step": "C2H4* → C2H4(g)", "rev-vdW-DF2": [0.98, 0.98, 5.9, 7.7, 8.9], "r²SCAN+rVV10": [1.46, 1.46, 0.8, 3.5, 5.3], "optB88-vdW": [1.14, 1.14, 4.2, 6.3, 7.7], "RPBE": [0.53, 0.53, 10.7, 11.7, 12.3], "log10_prefactor": 16.3}]}, {"dose": "(CH3)2NNH2", "sum": "Hf(cyclo[CCHCHCHCH])(Cp)* + 9/2 (CH3)2NNH2(g) → HfN(s) + 2 CpH(g) + 3/2 HN(CH3)2(g) + 3 CH4(g) + 7/2 NH3(g) + 3 CN*", "steps": [{"step": "(CH3)2NNH2(g) → (CH3)2NNH2*", "times": "9/2", "rev-vdW-DF2": [-1.43, 0.0, 5.0, 5.0, 4.9], "r²SCAN+rVV10": [-1.62, 0.0, 5.0, 5.0, 4.9], "optB88-vdW": [-1.54, 0.0, 5.0, 5.0, 4.9], "RPBE": [-0.29, 0.0, 2.4, 2.1, 1.9]}, {"step": "(CH3)2NNH2* → N(CH3)2* + NH2*", "times": "9/2", "rev-vdW-DF2": [-2.49, 0.25, 11.4, 11.8, 12.1], "r²SCAN+rVV10": [-2.87, 0.29, 11.1, 11.5, 11.8], "optB88-vdW": [-2.67, 0.2, 11.9, 12.2, 12.4], "RPBE": [-2.81, 0.24, 11.5, 11.9, 12.1], "bonds_at_the_saddle": "N–N 1.72 Å", "log10_prefactor": 14.0}, {"step": "N(CH3)2* → CH3NCH2* + H*", "times": "3", "rev-vdW-DF2": [0.17, 0.8, 4.2, 5.6, 6.5], "r²SCAN+rVV10": [-0.11, 0.85, 3.7, 5.1, 6.1], "optB88-vdW": [0.03, 0.78, 4.5, 5.8, 6.7], "RPBE": [0.11, 0.99, 2.2, 3.9, 5.1], "bonds_at_the_saddle": "C–H 2.09 Å", "log10_prefactor": 12.6}, {"step": "CH3NCH2* → CH2NCH2* + H*", "times": "3", "rev-vdW-DF2": [0.33, 0.55, 7.5, 8.4, 9.0], "r²SCAN+rVV10": [0.32, 0.57, 7.3, 8.2, 8.8], "optB88-vdW": [0.27, 0.54, 7.7, 8.5, 9.1], "RPBE": [0.44, 0.75, 5.4, 6.6, 7.5], "bonds_at_the_saddle": "C–H 1.69 Å", "log10_prefactor": 13.2}, {"step": "CH2NCH2* → CH2N* + CH2*", "times": "3", "rev-vdW-DF2": [0.4, 1.07, 2.6, 4.4, 5.7], "r²SCAN+rVV10": [0.12, 0.84, 5.0, 6.4, 7.4], "optB88-vdW": [0.26, 0.97, 3.6, 5.3, 6.4], "RPBE": [0.1, 1.12, 2.1, 4.0, 5.3], "bonds_at_the_saddle": "N–C 2.11 Å", "log10_prefactor": 13.8}, {"step": "CH2N* → HCN* + H*", "times": "3", "rev-vdW-DF2": [-0.11, 0.59, 6.5, 7.3, 7.9], "r²SCAN+rVV10": [-0.42, 0.38, 8.7, 9.1, 9.5], "optB88-vdW": [-0.23, 0.55, 6.9, 7.6, 8.2], "RPBE": [0.05, 0.89, 3.3, 4.7, 5.7], "bonds_at_the_saddle": "C–H 1.61 Å", "log10_prefactor": 12.5}, {"step": "HCN* → CN* + H*", "times": "3", "rev-vdW-DF2": [-0.39, 0.84, 5.6, 7.0, 7.9], "r²SCAN+rVV10": [-0.53, 0.84, 5.6, 7.0, 7.9], "optB88-vdW": [-0.48, 0.87, 5.4, 6.8, 7.8], "RPBE": [-0.52, 0.86, 5.4, 6.8, 7.8], "bonds_at_the_saddle": "C–H 1.39 Å", "log10_prefactor": 14.4}, {"step": "2 NH2* → NH3* + NH*", "rev-vdW-DF2": [1.08, 1.08, 3.5, 5.6, 7.1], "r²SCAN+rVV10": [1.15, 1.15, 2.7, 5.0, 6.6], "optB88-vdW": [1.06, 1.06, 3.7, 5.8, 7.3], "RPBE": [0.8, 0.8, 6.5, 8.1, 9.2], "bonds_at_the_saddle": "N–H 1.41 Å, N–H 1.25 Å", "log10_prefactor": 15.1}, {"step": "Hf(cyclo[CCHCHCHCH])(Cp)* + H* → HfCp2*", "rev-vdW-DF2": [0.55, 1.45, -3.2, -0.5, 1.4], "r²SCAN+rVV10": [0.85, 1.63, -5.2, -2.1, 0.0], "optB88-vdW": [0.75, 1.6, -4.8, -1.8, 0.3], "RPBE": [0.68, 1.69, -5.8, -2.6, -0.4], "bonds_at_the_saddle": "C–H 1.60 Å", "log10_prefactor": 12.2}, {"step": "HfCp2* + NH* → HfCp2(NH)*", "rev-vdW-DF2": [-1.6, 0.48, 7.0, 7.9, 8.5], "r²SCAN+rVV10": [-1.57, 0.59, 5.8, 6.9, 7.7], "optB88-vdW": [-1.56, 0.53, 6.5, 7.4, 8.1], "RPBE": [-1.2, 0.75, 4.2, 5.6, 6.5], "bonds_at_the_saddle": "Hf–N 3.23 Å", "log10_prefactor": 12.1}, {"step": "HfCp2(NH)* → HfCp(NH)* + (Cp)*", "rev-vdW-DF2": [-0.21, 0.22, 10.5, 11.0, 11.4], "r²SCAN+rVV10": [-0.26, 0.25, 10.2, 10.7, 11.1], "optB88-vdW": [-0.27, 0.17, 11.1, 11.5, 11.8], "RPBE": [-0.47, 0.0, 13.0, 13.1, 13.1], "bonds_at_the_saddle": "Hf–C 3.03 Å", "log10_prefactor": 12.9}, {"step": "HfCp(NH)* → HfCpN* + H*", "rev-vdW-DF2": [0.54, 1.02, 2.8, 4.5, 5.7], "r²SCAN+rVV10": [0.34, 1.03, 2.7, 4.4, 5.6], "optB88-vdW": [0.4, 1.04, 2.5, 4.3, 5.5], "RPBE": [0.43, 1.07, 2.3, 4.1, 5.3], "bonds_at_the_saddle": "N–H 1.46 Å", "log10_prefactor": 13.5}, {"step": "HfCpN* → HfN* + (Cp)*", "note": "Its top is the highest of several saddles.", "rev-vdW-DF2": [0.52, 0.86, 3.8, 5.3, 6.4], "r²SCAN+rVV10": [0.59, 0.92, 3.3, 4.9, 6.0], "optB88-vdW": [0.46, 0.82, 4.3, 5.8, 6.8], "RPBE": [0.77, 1.25, -0.3, 1.9, 3.5], "bonds_at_the_saddle": "Hf–C 2.98 Å", "log10_prefactor": 12.9}, {"step": "(Cp)* + H* → CpH*", "times": "2", "rev-vdW-DF2": [0.61, 1.42, -2.8, -0.2, 1.7], "r²SCAN+rVV10": [0.62, 1.52, -3.9, -1.1, 0.9], "optB88-vdW": [0.63, 1.44, -3.0, -0.4, 1.5], "RPBE": [0.65, 1.5, -3.7, -0.9, 1.0], "bonds_at_the_saddle": "C–H 1.68 Å", "log10_prefactor": 12.3}, {"step": "CpH* → CpH(g)", "times": "2", "rev-vdW-DF2": [1.72, 1.72, -0.3, 2.8, 5.0], "r²SCAN+rVV10": [2.26, 2.26, -6.1, -1.9, 1.0], "optB88-vdW": [1.93, 1.93, -2.5, 1.0, 3.5], "RPBE": [0.63, 0.63, 11.4, 12.5, 13.1], "log10_prefactor": 18.0}, {"step": "N(CH3)2* + H* → HN(CH3)2*", "times": "3/2", "rev-vdW-DF2": [0.44, 1.43, -3.2, -0.6, 1.3], "r²SCAN+rVV10": [0.72, 1.68, -6.0, -2.8, -0.6], "optB88-vdW": [0.6, 1.55, -4.5, -1.6, 0.4], "RPBE": [0.68, 1.71, -6.2, -3.1, -0.8], "bonds_at_the_saddle": "N–H 1.51 Å", "log10_prefactor": 12.0}, {"step": "HN(CH3)2* → HN(CH3)2(g)", "times": "3/2", "rev-vdW-DF2": [1.21, 1.21, 4.8, 6.9, 8.3], "r²SCAN+rVV10": [1.36, 1.36, 3.2, 5.5, 7.1], "optB88-vdW": [1.3, 1.3, 3.8, 6.0, 7.6], "RPBE": [0.36, 0.36, 13.0, 13.1, 13.1], "log10_prefactor": 17.5}, {"step": "HfN* → HfN(s), as at a kink, with no saddle by assumption", "reaction_energy_eV": {"rev-vdW-DF2": -3.27, "r²SCAN+rVV10": -3.31, "optB88-vdW": -3.12, "RPBE": -2.89}}, {"step": "CH2* + H* → CH3*", "times": "3", "rev-vdW-DF2": [-0.74, 0.8, 4.7, 6.2, 7.3], "r²SCAN+rVV10": [-0.5, 1.03, 2.3, 4.2, 5.6], "optB88-vdW": [-0.63, 0.86, 4.1, 5.7, 6.9], "RPBE": [-0.82, 0.87, 4.0, 5.7, 6.8], "bonds_at_the_saddle": "C–H 1.92 Å", "log10_prefactor": 13.3}, {"step": "CH3* + H* → CH4*", "times": "3", "rev-vdW-DF2": [0.18, 1.49, -3.7, -0.9, 1.1], "r²SCAN+rVV10": [0.5, 1.78, -6.8, -3.5, -1.1], "optB88-vdW": [0.34, 1.65, -5.4, -2.3, -0.1], "RPBE": [0.3, 1.73, -6.2, -3.0, -0.7], "bonds_at_the_saddle": "C–H 1.57 Å", "log10_prefactor": 12.2}, {"step": "NH2* + H* → NH3*", "times": "5/2", "rev-vdW-DF2": [0.43, 1.45, -2.4, 0.3, 2.2], "r²SCAN+rVV10": [0.74, 1.73, -5.4, -2.1, 0.2], "optB88-vdW": [0.59, 1.65, -4.5, -1.4, 0.7], "RPBE": [0.46, 1.52, -3.2, -0.3, 1.7], "bonds_at_the_saddle": "N–H 1.46 Å", "log10_prefactor": 13.1}, {"step": "CH4* → CH4(g)", "times": "3", "rev-vdW-DF2": [0.21, 0.21, 11.9, 12.1, 12.2], "r²SCAN+rVV10": [0.29, 0.29, 11.0, 11.4, 11.6], "optB88-vdW": [0.25, 0.25, 11.5, 11.8, 11.9], "RPBE": [-0.14, 0.0, 13.0, 13.1, 13.1], "log10_prefactor": 13.9}, {"step": "NH3* → NH3(g)", "times": "7/2", "rev-vdW-DF2": [1.07, 1.07, 4.5, 6.3, 7.5], "r²SCAN+rVV10": [1.17, 1.17, 3.4, 5.4, 6.7], "optB88-vdW": [1.11, 1.11, 4.1, 5.9, 7.2], "RPBE": [0.59, 0.59, 9.6, 10.5, 11.1], "log10_prefactor": 15.7}]}]}, "competing_reactions": {"fastest_steps_of_each_reactant_and_ligand": {"Hf(CH3)2Cp2*": [{"step": "Hf(CH3)2Cp2* → Hf(CH3)2Cp2(g)", "rev-vdW-DF2": [1.07, 1.07, 6.6, 8.5, 9.7], "r²SCAN+rVV10": [1.33, 1.33, 3.9, 6.2, 7.8], "optB88-vdW": [1.24, 1.24, 4.8, 7.0, 8.5], "RPBE": [-0.2, 0.0, 13.0, 13.1, 13.1], "log10_prefactor": 17.9}, {"step": "Hf(CH3)2Cp2* → Hf(cyclo[CCHCHCHCH])(CH3)2(Cp)* + H*", "rev-vdW-DF2": [-1.73, 0.67, 5.8, 6.7, 7.4], "r²SCAN+rVV10": [-2.3, 0.46, 8.0, 8.6, 9.0], "optB88-vdW": [-1.91, 0.63, 6.2, 7.1, 7.7], "RPBE": [-0.59, 0.96, 2.7, 4.1, 5.2], "bonds_at_the_saddle": "C–H 1.32 Å", "log10_prefactor": 12.6}, {"step": "Hf(CH3)2Cp2* → Hf(CH3)Cp2* + CH3*", "values": "as above"}], "(CH3)2NNH2*": [{"step": "(CH3)2NNH2* → N(CH3)2* + NH2*", "values": "as above"}, {"step": "(CH3)2NNH2* → CH3N(CH3)NH* + H*", "rev-vdW-DF2": [-0.84, 0.62, 7.7, 8.6, 9.2], "r²SCAN+rVV10": [-1.16, 0.58, 8.0, 8.8, 9.4], "optB88-vdW": [-1.01, 0.65, 7.3, 8.2, 8.9], "RPBE": [-1.01, 0.66, 7.2, 8.2, 8.9], "bonds_at_the_saddle": "N–H 1.39 Å", "log10_prefactor": 14.0}, {"step": "(CH3)2NNH2* → (CH3)2NNH2(g)", "rev-vdW-DF2": [1.43, 1.43, 3.5, 6.0, 7.7], "r²SCAN+rVV10": [1.62, 1.62, 1.4, 4.2, 6.2], "optB88-vdW": [1.54, 1.54, 2.3, 5.0, 6.8], "RPBE": [0.29, 0.29, 13.0, 13.1, 13.1], "log10_prefactor": 18.5}], "CH3*": [{"step": "CH3* → CH2* + H*", "values": "as above"}, {"step": "CH3* → CH3(g)", "rev-vdW-DF2": [2.48, 2.48, -10.1, -5.7, -2.7], "r²SCAN+rVV10": [2.57, 2.57, -11.0, -6.5, -3.3], "optB88-vdW": [2.55, 2.55, -10.9, -6.4, -3.2], "RPBE": [2.18, 2.18, -6.9, -3.1, -0.4], "log10_prefactor": 16.1}], "(Cp)*": [{"step": "(Cp)* → cyclo[CCHCHCHCH]* + H*", "rev-vdW-DF2": [0.37, 1.6, -3.6, -0.8, 1.1], "r²SCAN+rVV10": [0.07, 1.48, -2.3, 0.2, 2.0], "optB88-vdW": [0.23, 1.56, -3.1, -0.5, 1.4], "RPBE": [0.3, 1.57, -3.2, -0.5, 1.3], "bonds_at_the_saddle": "C–H 1.68 Å", "log10_prefactor": 13.2}]}, "the_precursor_alone": {"about": "One dose and purge of the precursor on the clean face at 400 °C, in rev-vdW-DF2's simulation.", "gases_given_off_less_taken_up_per_nm2": {"Hf(CH3)2Cp2(g)": -1.4, "H2(g)": 1.0, "C2H4(g)": 0.21, "C2H2(g)": 0.0052}, "left_on_each_nm2": {"Hf(cyclo[CCHCHCHCH])(CH3)2(Cp)*": 1.2, "Hf(cyclo[CCHCHCHCH])(Cp)*": 0.14, "cyclo[CCHCHCHCH]*": 0.11, "Hf(cyclo[CCHCHCHCH])*": 0.08}, "one_of_its_routes": "Hf(CH3)2Cp2(g) → Hf(cyclo[CCHCHCHCH])(CH3)2(Cp)* + 1/2 H2(g)", "steps": [{"step": "Hf(CH3)2Cp2(g) → Hf(CH3)2Cp2*", "values": "as above"}, {"step": "Hf(CH3)2Cp2* → Hf(cyclo[CCHCHCHCH])(CH3)2(Cp)* + H*", "values": "as above"}, {"step": "2 H* → H2*", "times": "1/2", "rev-vdW-DF2": [0.57, 1.15, 0.9, 3.0, 4.5], "r²SCAN+rVV10": [0.92, 1.37, -1.5, 1.1, 2.9], "optB88-vdW": [0.73, 1.28, -0.5, 1.8, 3.5], "RPBE": [0.76, 1.35, -1.2, 1.3, 3.0], "bonds_at_the_saddle": "H–H 1.17 Å", "log10_prefactor": 13.1}, {"step": "H2* → H2(g)", "times": "1/2", "rev-vdW-DF2": [12.4, 12.5, 12.6], "r²SCAN+rVV10": [0.22, 0.22, 11.7, 11.9, 12.1], "optB88-vdW": [0.16, 0.16, 12.3, 12.5, 12.5], "RPBE": [-0.05, 0.0, 13.0, 13.1, 13.1], "log10_prefactor": 13.9}]}, "by_thermodynamics": {"about": "Each reactant's most favourable overall reaction by itself or with the film, whatever its rate, among the calculated solids and this network's gases, by rev-vdW-DF2's free energy at 300 °C.", "Hf(CH3)2Cp2": {"reaction": "Hf(CH3)2Cp2(g) → HfC(s) + 7 C(s) + 4 CH4(g)", "electronic energy, and free energy at 200, 300 and 400 °C with each gas at 1 bar, in eV": {"rev-vdW-DF2": [-5.09, -6.79, -7.11, -7.41], "r²SCAN+rVV10": [-5.17, -6.86, -7.19, -7.49], "optB88-vdW": [-5.1, -6.8, -7.12, -7.43], "RPBE": [-4.22, -5.92, -6.24, -6.54]}, "agreement": "The functionals agree on the sign at 300 °C, where they differ by up to 0.95 eV, or 14% of its mean size."}, "(CH3)2NNH2": {"reaction": "6 HfN(s) + (CH3)2NNH2(g) → 2 Hf3N4(s) + 2 CH4(g)", "electronic energy, and free energy at 200, 300 and 400 °C with each gas at 1 bar, in eV": {"rev-vdW-DF2": [-3.54, -4.15, -4.24, -4.33], "r²SCAN+rVV10": [-4.45, -5.06, -5.15, -5.24], "optB88-vdW": [-3.92, -4.53, -4.62, -4.71], "RPBE": [-3.03, -3.64, -3.73, -3.82]}, "agreement": "The functionals agree on the sign at 300 °C, where they differ by up to 1.42 eV, or 32% of its mean size."}}, "decomposition_in_the_gas": {"method": "Single points in Gaussian bases in our DFT code, on PBE0-D3(BJ) structures, for the single steps that a search with the learned potential OrbMol-v2 found likeliest. Saddles have transition-state theory's rates, and bonds that break without one a ceiling, from rejoining at every collision. The rates are for 10 Pa of the vapour in 100 Pa of N2, and are forward ones alone, so less is lost where the products rejoin. Surfaces, chains and routes of several steps aren't counted, and can be far faster. Against 5 measured rates of silanes' and aluminium alkyls' eliminations at high pressure, the rates were off by a mean factor of 18.1 in ωB97M-V, 19.8 in PBE0-D3(BJ) and 86.0 in r²SCAN-D4. As free-energy barriers, in ωB97M-V, 8 differences between them of over 0.2 eV (0.68 on average) were 29% off, and 100% had the right sign. So ωB97M-V missed our pass mark (tenfold, with differences under 50% off and 85% right in sign). No transition metal's rate was checked, nor the slowing at low pressure. These rates aren't in the simulation.", "Hf(CH3)2Cp2": {"fastest_at_400_°C": "Hf(CH3)2Cp2 → Hf(CH2)Cp2 + CH4", "doubts": ["Some of these results are doubtful; see the notes after them."], "log10 of the calculated channels' forward rate per second at 200, 300 and 400 °C": {"ωB97M-V": [-8.7, -5.0, -2.4], "PBE0-D3(BJ)": [-6.5, -3.2, -0.9], "r²SCAN-D4": [-5.9, -2.7, -0.5], "ωB97M(2)": [-7.1, -3.7, -1.3]}, "notes_on_the_results": {"doubts": ["The total lacks Hf(CH3)2Cp2 → HfCp2 + C2H6, which has no rate but may be faster."]}}, "(CH3)2NNH2": {"fastest_at_400_°C": "(CH3)2NNH2 → N(CH3)2 + NH2", "log10 of a ceiling on the calculated channels' forward rate per second at 200, 300 and 400 °C": {"ωB97M-V": [-9.6, -4.9, -1.7], "PBE0-D3(BJ)": [-8.5, -4.0, -1.1], "r²SCAN-D4": [-6.3, -2.5, 0.1], "ωB97M(2)": [-10.2, -5.3, -2.0], "CCSD(T)": [-9.4, -4.7, -1.6]}}}}, "simulated_growth": {"about": "Simulated every 25 °C. Growth is the metal's atoms a nm² in the last cycle, and counts from 0.15. It's unlimited, as in chemical vapour deposition, if it's over 30 or if a dose of the precursor by itself still deposits over a quarter as much after 200 to 1,900 s of it, on the shared steps, which lack any traps or routes that this cycle's add. That deposit may then still be changing, by tenfold or more. What one reactant deposits otherwise is named at about that share, and etching is a net loss of the metal. Such rates assume an endless supply of gas. Self-limited growth needn't be saturated, since the cycle may clear the residues that stop a reactant by itself. A window is where growth is self-limited, the metal's share of the deposit is within 9 at.% of the film's, the precursor doesn't go on depositing with its residues, and no foreign solid is named. One is named only if it's favoured at the end of every dose (in unlimited growth, of the precursor's), among the elements and the incomplete set of compounds, nearly all binary, that were calculated. The face also has to hold over one atom a nm² of each of its foreign elements, even if only in whole ligands, so a solid may be favoured within a window too. Of several, the one that gains most for each of its atoms is named, though another may be more stable. Where the cycles swing, and no solid passes that test in all of them, one that passes it in over half of them is named. Here a deposit with over 7 N for 6 Hf is off the film's composition too, since Hf3N4 would otherwise count as HfN. Wherever growth passed those tests as self-limited, up to five cycles were also run with the precursor's dose 100 times as long, and likewise with that of any co-reactant with Al or Zn. The precursor's part of a deposit is its metal, and that co-reactant's is all the rest. Unless that part was then under 4.5 atoms a nm², or under 7.5 times the usual growth, whole runs followed with the dose 10 and 100 times as long, and one that swings gives its mean. A rise from one length to the next is steep if each usual dose's length adds over 0.15 atoms a nm², and over a quarter of the usual growth. Growth doesn't count as self-limited where that part passes 45 atoms a nm² (80 for the precursor on a metal, with a co-reactant of Si or B, or with one of Al or Zn where the precursor alone deposits under 0.15) with or after a steep rise, even if it then levels off. Where the hundredfold dose gave under 45, but over 13.5 and over 22.5 times the usual growth, a dose 1,000 times as long was run too, which counts only if its own rise is steep. All those runs start from the clean face, which a longer dose can poison sooner, so a rise can be missed. The amounts are given up to 400 °C, and not for the further runs. All four functionals put every checked deposition from a halide, a carbonyl or RuO4 too far uphill, by about half of its enthalpy's mean size, so a lack of growth, or etching, may be false even where they agree.", "doubt": "On a nitride the model has only some of the states through which a real cycle may run, and the metal has to lose its halogens and organic ligands before it joins the film. That can decide the outcome, so a lack of growth may be false. In rev-vdW-DF2 a deposit of another composition grows at 625 to 650 °C, which doesn't count as the film. At 625 °C the solids gain 1.3 N for each Hf. Any metal from the precursor by itself grows at this compound face's rates, though it would soon cover the face, so such growth may be false. The precursor's carbon has no sink in the model's main runs, so any that stays shuts the face, and limits the growth by assumption. A lack of deposition by the precursor alone, or a window's upper end, is therefore no sign that it's stable. In the other limit, if its carbon can also become graphite with no barrier, which may be too easy, the precursor alone first goes on depositing at 550 °C in rev-vdW-DF2. Only bare C atoms and chains become graphite, so any other fragments can jam the face, and delay that by over 100 K. Growth counts as self-limited at 625 to 650 °C in optB88-vdW, though it's unlimited at a lower temperature. Only thresholds tell the two apart, so it may still rise in step with the dose. Near or below the simulated amounts of NH2*, DFT's layers rebuild the face or react, so their saturation is unsure, and a real face may go on reacting.", "rev-vdW-DF2": {"outcomes": {"50 to 400 °C": "no growth of HfN", "425 to 575 °C": "no growth of HfN, with solid C favoured", "600 °C": "no growth of HfN, with solid C favoured; the precursor by itself deposits more if its residues can form HfC", "625 to 650 °C": "unlimited growth, off the film's composition, with solid C favoured; the precursor by itself deposits more if its residues can form HfC"}, "°C": [100, 150, 200, 250, 300, 350, 400], "Hf in a cycle": [0, 0, 0, 0, 0, 0, 0], "N in a cycle": [0, 0, 0, 0, 0, 0, 0], "Hf from the precursor alone, with no sink for its carbon": [0, 0, 0, 0, 0, 0, 0], "Hf from the precursor alone, if its residues can form solids, and its carbon graphite, with no barrier": [0, 0, 0, 0, 0, 0, 0], "still_changing_in_the_last_cycle": "150 °C", "C left in broken ligands by its first dose": [7.1, 7.0, 7.0, 6.9, 6.9, 7.1, 7.7], "at_400_°C_where_the_cycles_give_no_growth": {"left_on_each_nm2": {"CN*": 4.1}, "most_limiting_step": "HCN* → HCN(g), in the dose and purge of (CH3)2NNH2. Its barrier on the bare face is 1.82 eV. Made ten times faster both ways, it raises the growth a few cycles later from 0.00074 to 0.026, the most of 79 tried that pile up no residue. Over the last 20 of 200 more cycles the mean growth is 0.026 with that haste, and 0.00074 without."}}, "r²SCAN+rVV10": {"outcomes": {"50 to 150 °C": "no growth of HfN", "175 °C": "no growth of HfN, with solid C favoured", "200 to 250 °C": "no growth of HfN", "275 to 650 °C": "no growth of HfN, with solid C favoured"}, "°C": [100, 150, 200, 250, 300, 350, 400], "Hf in a cycle": [0, 0, 0, 0, 0, 0, 0], "N in a cycle": [0, 0, 0, 0, 0, 0, 0], "Hf from the precursor alone, with no sink for its carbon": [0, 0, 0, 0, 0, 0, 0], "Hf from the precursor alone, if its residues can form solids, and its carbon graphite, with no barrier": [0, 0, 0, 0, 0, 0, 0], "C left in broken ligands by its first dose": [7.1, 7.1, 7.1, 7.1, 7.1, 7.3, 7.5], "at_400_°C_where_the_cycles_give_no_growth": {"left_on_each_nm2": {"CN*": 5.3, "NH*": 1.4, "NH2*": 0.11, "H*": 0.059}, "most_limiting_step": "HCN* → HCN(g), in the dose and purge of (CH3)2NNH2. Its barrier on the bare face is 2.22 eV. Made ten times faster both ways, it raises the growth a few cycles later from 0.00018 to 0.0025, the most of 79 tried that pile up no residue. Over the last 20 of 200 more cycles the mean growth is 0.0025 with that haste, and 0.00018 without."}}, "optB88-vdW": {"outcomes": {"50 to 375 °C": "no growth of HfN", "400 to 575 °C": "no growth of HfN, with solid C favoured", "600 °C": "unlimited growth, off the film's composition, with solid C favoured", "625 °C": "self-limited growth, off the film's composition, with solid C favoured; the precursor by itself deposits more if its residues can form HfC", "650 °C": "self-limited growth, off the film's composition, with solid C favoured"}, "°C": [100, 150, 200, 250, 300, 350, 400], "Hf in a cycle": [0, 0, 0, 0, 0, 0, 0], "N in a cycle": [0, 0.0057, 0, 0, 0, 0, 0], "Hf from the precursor alone, with no sink for its carbon": [0, 0, 0, 0, 0, 0, 0], "Hf from the precursor alone, if its residues can form solids, and its carbon graphite, with no barrier": [0, 0, 0, 0, 0, 0, 0.0071], "where_the_layer_swings_from_cycle_to_cycle_so_that_the_last_ones'_mean_is_given": "175 °C", "C left in broken ligands by its first dose": [7.0, 6.9, 6.8, 6.7, 6.8, 7.6, 8.1], "at_400_°C_where_the_cycles_give_no_growth": {"left_on_each_nm2": {"CN*": 4.6, "NH*": 0.076}, "most_limiting_step": "HCN* → HCN(g), in the dose and purge of (CH3)2NNH2. Its barrier on the bare face is 1.94 eV. Made ten times faster both ways, it raises the growth a few cycles later from 0.0027 to 0.022, the most of 76 tried that pile up no residue. Over the last 20 of 200 more cycles the mean growth is 0.022 with that haste, and 0.0027 without."}}, "RPBE": {"outcomes": {"50 to 650 °C": "no growth of HfN"}, "°C": [100, 150, 200, 250, 300, 350, 400], "Hf in a cycle": [0, 0, 0, 0, 0, 0, 0], "N in a cycle": [0, 0, 0, 0, 0, 0, 0], "Hf from the precursor alone, with no sink for its carbon": [0, 0, 0, 0, 0, 0, 0], "Hf from the precursor alone, if its residues can form solids, and its carbon graphite, with no barrier": [0, 0, 0, 0, 0, 0, 0], "C left in broken ligands by its first dose": [0, 0, 0, 0, 0, 0, 0], "at_400_°C_where_the_cycles_give_no_growth": {"left_on_each_nm2": {"NH*": 0.5, "CN*": 0.31}}}, "rev-vdW-DF2, if every adsorbate crowds every other": {"50 to 325 °C": "no growth of HfN", "350 to 550 °C": "self-limited growth, off the film's composition", "575 °C": "self-limited growth, off the film's composition, with solid C favoured; the precursor by itself deposits more if its residues can form HfC", "600 to 650 °C": "unlimited growth, off the film's composition, with solid C favoured; the precursor by itself deposits more if its residues can form HfC"}}, "one_simulated_cycle": {"about": "Cycle 11 of rev-vdW-DF2's simulation at 400 °C, on each nm². Only the largest amounts are given.", "doses": [{"dose": "Hf(CH3)2Cp2", "gases_given_off_less_taken_up": {"HCN(g)": 0.0099}, "left_after_its_purge": {"CN*": 4.1}, "change_in_solids": {}}, {"dose": "(CH3)2NNH2", "gases_given_off_less_taken_up": {"(CH3)2NNH2(g)": -1200000, "CH3NCH2(g)": 1200000, "NH3(g)": 790000, "H2(g)": 650000, "N2(g)": 210000, "HCN(g)": 3200, "CH2NH(g)": 2200}, "left_after_its_purge": {"CN*": 4.1}, "change_in_solids": {}}]}, "simulated_window_up_to_400_°C": {"rev-vdW-DF2": "none", "r²SCAN+rVV10": "none", "optB88-vdW": "none", "RPBE": "none", "agreement": "No functional has one.", "rev-vdW-DF2, if every adsorbate crowds every other": "none"}}